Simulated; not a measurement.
{"formula": "La3CuAu3", "space_group": "Imm2", "property": "plasma frequency and Fermi velocity", "method": {"name": "r²SCAN", "program": "The DFT code and BoltzTraP2 26.3.1", "known_error": "In our tests on 28 metals, its plasma frequencies missed the measured ones by 13% in the median and were mostly too high, most of all in the magnets Fe and FeSn, at 1.7 and 2.6 times the measured."}, "notes": ["BoltzTraP2 interpolated the bands from 1449 irreducible k-points. The sums over the Fermi surface are at 300 K, without spin–orbit coupling. The plasma frequency is Drude's, unscreened. All electrons are taken to have one mean free path λ, which isn't calculated. Correlations that make electrons heavier are left out."], "values": {"plasma_frequency_eV": 3.21, "rms_fermi_velocity_1e5_m_per_s": 3.51, "resistivity_times_mean_free_path_1e-16_ohm_m2": 19.2, "lowest_plasma_frequency_eV": 2.69, "highest_plasma_frequency_eV": 3.45, "resistivity_times_mean_free_path_along_best_axis_1e-16_ohm_m2": 16.9, "resistivity_times_mean_free_path_along_worst_axis_1e-16_ohm_m2": 24.6}, "structure": {"cell": {"a": 4.002, "b": 4.571, "c": 19.759}, "sites": [["La", "2a", 0, 0, 0], ["La", "2a", 0, 0, 0.3607], ["La", "2b", 0, 0.5, 0.1785], ["Cu", "2b", 0, 0.5, 0.6119], ["Au", "2a", 0, 0, 0.5384], ["Au", "2a", 0, 0, 0.8331], ["Au", "2b", 0, 0.5, 0.7394]], "relaxed_in": "r²SCAN", "starting_structure": "a calculated one from the Alexandria database"}, "ground_state": {"method": "r²SCAN", "program": "dft", "energy_above_hull_meV_per_atom": 32, "magnetic_order": "none"}, "notes_on_the_results": {"notes": ["The plasma frequency is 3.45 eV along a, 3.44 along b and 2.69 along c, with a root mean square of 3.21. On their own k-mesh, these sums have 0.83 states per eV and atom at the Fermi level.", "The resistivity times λ is 16.9 × 10⁻¹⁶ Ω m² along b, 17.7 along a and 24.6 along c, with a harmonic mean of 19.2."]}, "run_times": {"this_property": ["r²SCAN single point with band energies (7 atoms, 240 k-points, bands at 76 k-points): 30 s on 4 vCPUs (AMD EPYC).", "r²SCAN single point with band energies, 7 runs (7 atoms, 240 k-points): from 18 s (bands at 214 k-points) to 40 s (bands at 725 k-points) on 16 vCPUs (AMD EPYC), summing to 3.4 min.", "BoltzTraP2, band interpolation and Boltzmann transport, 4 runs (7 atoms, 6 bands): from 3 s (76 irreducible k-points) to 9 s (1,449 irreducible k-points) on 4 vCPUs (AMD EPYC), summing to 18 s.", "Together these used 58 vCPU-minutes."]}}